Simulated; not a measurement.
{"film": "amorphous In–Ga oxide (In:Ga = 1:1)", "defect": "an oxygen vacancy", "series": "Oxygen vacancies in amorphous In–Ga oxide (In:Ga = 1:1), from site to site", "method": "Plane-wave PAW DFT in our DFT code, at the one k-point (¼, ¼, ¼) and at the film's own fixed lattice. r²SCAN found the structures, with the middle of a smooth cutoff at 330 eV in the searches and then at 540 eV. HSE06, DD-PBE0 and HISS are single points at those structures, at 510 eV. DD-PBE0 has 1/ε∞ = 0.275 of exact exchange, by the film's calculated ε∞, and HISS is a double range-separated hybrid. An even number of electrons was relaxed without spin, and then tested for a lower magnetic state in r²SCAN, but in the hybrids only at saddles with a narrow gap. \"HSE06, relaxed\" is no single point, but has each structure converged again in HSE06. At each charge DFT relaxed starting structures about the site, and for a full shell that stayed there a learned potential proposed more. The lowest form at the site was taken, which needn't be the lowest in the cell. Where hops were searched, it then settled, step by step, into any lower minimum that it reaches with its electrons kept, either over less than 0.2 eV or, if that minimum is no hop away, by a way no higher than its lowest hop. Values are for the settled form unless they say otherwise. A vacancy lies at that O site of the perfect film which is left over when all O are matched to those by the least movement, so it can move while trapped electrons stay on some of the same metals. An ionised one often settles at another site, and its main level then includes that move. Annealing, which wasn't done, would let an ionised one find lower sites and the glass close up further about it, and so raise its levels. A formation energy has the Fermi level at the conduction edge, counts O from ½O₂ and H from ½H₂ at rest, and has Kumagai and Oba's correction for a charge's images. A level (q/q′) is the Fermi level at which those charges tie. Levels are counted from the same method's conduction edge in the perfect cell, with its atoms at rest, so a negative one is in the gap and a positive one in the band. That edge is at Γ, from a 2×2×2 mesh. Electrons that spread over more than a quarter of the atoms are the band's, and give no value. Atoms' shares and charges, lengths and harmonic wavenumbers are r²SCAN's. A free energy adds the ideal gas and three modes for each atom that comes or goes, and no other change in the film's vibrations or edges. To see whether the glass itself had relaxed, each full shell's form was undone, with any missing O put back in the best of up to 25 holes. A form one hop away wasn't, and may include such a gain. It's the end of one of the lowest few hops, and others may end lower. In, Ga and Zn count as bonded to O within 2.65, 2.35 and 2.5 Å, and to H within 2.45, 2.2 and 2.25. A bond to O is broken or made if it passes that by 0.15 Å on both sides. Coordinates are in Å from the O, the vacant site, the H or the middle of two H.", "film's_making": "The film is modelled by 8 cubic, periodic and stoichiometric cells of 180 atoms, with no surface and no hydrogen of their own. A learned potential cooled each from a melt, at 10 K/ps from 1,900 to 700 K, at no pressure. r²SCAN relaxed the cells to zero pressure, though a cube keeps a shear stress of about 1 GPa, and aged them: it put a vacancy (neutral, and +2) or a proton at each O, or a hydride beside each metal atom, relaxed, undid that and relaxed again, and kept any form that was over 0.04 eV lower with no O–O or metal–metal bond. A wider search can still find lower ones. A sputtered or ALD film isn't made so, and its structure may differ.", "known_errors": "At 34 sites r²SCAN's search was repeated with twice the effort and another seed. Of their 60 forms, 49 kept their energy within 0.05 eV. Seven came out lower, by up to 0.4 eV (about 30% of r²SCAN's gap), and four higher, by up to 0.75. Forms in five compositions were relaxed again in cells eight times as large, in r²SCAN at the lower cutoff and with no new search. Some bare vacancies then gave their electrons to the band, and fell by 0.4 to 1.5 eV (30% of r²SCAN's gap or more), so the small cell can hold forms that a film wouldn't. They were all three neutral ones whose filled level lay within 0.3 eV of the conduction edge, three of 13 from there to 0.7, and seven of nine at +1 within 0.6, but none of 13 deeper forms. With electrons kept at the defect, 39 levels moved by 0.05 eV (root mean square; 4% of that gap), and 81 formation energies by 0.06, but 20 others, in which more than five atoms move over 0.5 Å, by 0.18 (15%). At the same structures, 16 r²SCAN levels differed in VASP by 0.04 eV, and 40 formation energies by 0.07 (root mean squares; 3 and 5% of the gap). From each method's conduction edge, 29 levels lay on average 0.57 eV higher in r²SCAN than in the RPA with G₀W₀'s edge, and 0.40 higher in HSE06 (19 and 14% of G₀W₀'s gap). DD-PBE0's and HISS's differed from the RPA's by 2 and 5% of it (root mean squares), though their gaps are 17% wider. Where the ionised vacancy barely stays at its site, how far it settles depends on the search. ", "lab_check": "We found no measured thermodynamic level or formation energy of this defect in an amorphous film, so those and their trends with composition are unchecked. In crystalline ZnO, each method makes the vacancy deep, with no stable +1 charge, as is observed. Its filled level's depth there was 32% (1.0 eV) less than its absorption peak's energy in HSE06, which misses our bar of 0.8 eV, and 9 to 11% less in DD-PBE0 and HISS. With no bar set, 53 neutral vacancies' filled levels in amorphous InGaZnO₄ were compared with the mean optical depths of states in two sorts of transistor, which were put down to vacancies only by comparison with DFT. On average HSE06's were 17 and 31% too shallow, DD-PBE0's 36 and 13% too deep, and HISS's within 15%. HSE06's gap of amorphous InGaZnO₄ is 21% under measured ones, and DD-PBE0's and HISS's are 8 to 9% over.", "cell": {"atoms": "In36 Ga36 O108", "side_Å": 13.16, "film's_density_g/cm³": 6.02}, "site": "cell 8, site 169 (In2Ga2), an O that was chosen at random, apart from its cell's others", "that_O_in_the_perfect_film": {"its_metals_(and_how_many_O_each_has)": "Ga at 1.82 Å (4 O), Ga at 2.01 Å (5 O), In at 2.16 Å (6 O), In at 2.20 Å (7 O)", "Bader_charge_e": -1.3, "electron's_potential_energy_over_the_mean_at_O_eV": -0.1, "atoms_within_3.5_Å_xyz": "O 0.00 0.00 0.00; Ga -0.71 -0.91 1.41; Ga 1.90 -0.12 0.66; In 0.20 -0.28 -2.14; In 0.46 2.14 -0.09; O 1.95 0.80 -1.13; O 0.93 -0.64 2.23; O -2.53 0.82 -0.85; O 0.58 -2.29 -1.55; O -1.92 0.22 2.12; O -0.38 1.82 -2.25; O 2.26 1.61 1.37; O -1.41 -2.57 1.21; O -0.21 2.46 2.04; O 3.16 -1.36 0.06"}, "cell's_gap_eV": {"r²SCAN": 1.48, "HSE06": 2.55, "DD-PBE0": 3.5, "HISS": 3.57, "HSE06, relaxed": 2.63}, "calculated_static_permittivity_in_the_correction": 12.9, "charges": [{"charge": "+2", "starting_structures": "28, of which 5 went to another place or bonding", "has_settled_at_another_O_site": {"its_metals_(and_how_many_O_each_has)": "Ga at 1.86 Å (5 O), In at 2.04 Å (5 O), In at 2.11 Å (6 O)", "Bader_charge_e": -1.29, "electron's_potential_energy_over_the_mean_at_O_eV": 0.39}, "from_the_chosen_site_Å": 2.79, "film's_change": {"furthest_move": "O by 1.74 Å", "move_over_0.5_Å": "5 O and 3 Ga", "bonds_broken": "3 In–O and 4 Ga–O", "bonds_made": "4 In–O and 3 Ga–O"}, "atoms_within_3.5_Å_xyz": "O 1.64 -0.39 0.43; In -0.98 0.20 1.60; O -1.29 -1.74 0.56; In -0.83 -1.63 -1.58; O -1.02 0.32 -2.42; O 1.58 0.95 -2.19; O 0.63 -0.41 2.83; Ga 1.68 -1.58 1.86; O -2.90 0.35 0.78; Ga 1.00 2.53 -1.42; In 2.57 -1.03 -1.34; O -1.11 2.41 1.66; O 1.71 2.74 0.28; O -0.79 2.91 -1.31; O 1.05 -2.33 -2.21; In 3.07 1.22 0.98", "formation_energy_eV": {"r²SCAN": 1.88, "HSE06": 2.15, "DD-PBE0": 2.99, "HISS": 3.19, "HSE06, relaxed": 2.24}, "of_which_the_images'_correction_in_r²SCAN_eV": 0.31, "a_lower_form_one_hop_away": {"hop": "the vacancy moves", "barrier_in_r²SCAN_eV": 0.94, "formation_energy_eV": {"r²SCAN": 1.81, "HSE06": 1.95, "DD-PBE0": 2.76, "HISS": 2.83, "HSE06, relaxed": 2.02}}, "formation_energy_at_the_chosen_site,_before_it_settles_eV": {"r²SCAN": 2.29, "HSE06": 2.67, "DD-PBE0": 3.54, "HISS": 3.91, "HSE06, relaxed": 2.74}}, {"charge": "+1", "starting_structures": "3, of which 3 gave electrons to the conduction band", "no_form": "r²SCAN found none here, and the hybrids weren't tried."}, {"charge": "0", "starting_structures": "34, of which 10 gave electrons to the conduction band", "trapped_electrons": {"of_the_highest_filled_level": "Ga with 3 O has 24% (and gains 0.74 e), In with 5 O has 9% (and gains 0.26 e)", "closest_of_those_metals": "Ga–In at 2.86 Å, against 3.71 in the perfect film"}, "film's_change": {"furthest_move": "Ga by 0.65 Å", "move_over_0.5_Å": "2 Ga"}, "atoms_within_3.5_Å_xyz": "Ga -0.59 -0.78 0.87; In 0.11 -0.32 -1.86; O 1.86 0.60 -0.75; In 0.52 2.15 0.03; O 0.99 -0.62 1.99; Ga 2.44 -0.04 1.01; O -1.78 0.20 1.96; O -2.53 0.78 -0.83; O -0.35 1.83 -2.09; O 0.59 -2.36 -1.49; O -1.38 -2.48 1.18; O -0.20 2.49 2.06; O 2.28 1.80 1.48", "trapped_electrons'_Kohn–Sham_level_eV": {"r²SCAN": -0.3, "HSE06": -0.75, "DD-PBE0": -1.54, "HISS": -1.17, "HSE06, relaxed": -0.98}, "formation_energy_eV": {"r²SCAN": 3.36, "HSE06": 3.25, "DD-PBE0": 3.35, "HISS": 3.85, "HSE06, relaxed": 3.23}}], "level_(+2/0)_from_the_conduction_edge_eV": {"r²SCAN": 0.74, "HSE06": 0.55, "DD-PBE0": 0.18, "HISS": 0.33, "HSE06, relaxed": 0.5}, "that_level_with_the_lower_forms_one_hop_away_eV": {"r²SCAN": 0.77, "HSE06": 0.65, "DD-PBE0": 0.29, "HISS": 0.51, "HSE06, relaxed": 0.61}, "stable_charge_at_the_conduction_edge,_before_any_hop": {"r²SCAN": "+2", "HSE06": "+2", "DD-PBE0": "+2", "HISS": "+2", "HSE06, relaxed": "+2"}, "those_methods_agree_on_it": true, "levels_with_every_charge_at_the_chosen_site_eV": {"(+2/0)": {"r²SCAN": 0.53, "HSE06": 0.29, "DD-PBE0": -0.1, "HISS": -0.03, "HSE06, relaxed": 0.25}}, "notes": ["At charge +2, it settled further once its search was pooled with another in this cell.", "At charge +2, the film doesn't go back once the defect is undone, but in r²SCAN stays 0.17 eV over where it began.", "At charge 0, r²SCAN's search found a way under 0.2 eV high on which it gives electrons to the conduction band."], "note_on_the_runs": "A run of rough relaxations has up to four, with the time of all and the steps of the longest.", "run_times": ["rough r²SCAN relaxations of a search, in our DFT code, 29 runs (179 to 180 atoms): 45 to 543 s each on 8 vCPUs (AMD EPYC, Intel Xeon).", "relaxations with a learned potential, and not DFT, 2 runs (179 atoms): 7 to 8 s each on one shared H100.", "rough r²SCAN relaxations of a search, in our DFT code, 7 runs (180 atoms): 233 to 1,367 s each on 4 vCPUs (AMD EPYC, AMD EPYC 9755, Intel Xeon).", "r²SCAN relaxation and single point, in our DFT code, 4 runs (179 to 180 atoms): 248 to 440 s each on 8 vCPUs (AMD EPYC, AMD EPYC 9755).", "single points in HSE06, DD-PBE0, HISS, with the search for lower states, in our DFT code (179 atoms): 59 s on one H100.", "HSE06 relaxation and single point, in our DFT code (179 atoms): 23 s on one H100.", "single points in HSE06, DD-PBE0, HISS, with the search for lower states, in our DFT code, 3 runs (179 to 180 atoms): 41 to 46 s each on one H200.", "HSE06 relaxation and single point, in our DFT code, 3 runs (179 to 180 atoms): 25 to 29 s each on one H200.", "the molecule O₂ in each method, in our DFT code (2 atoms): 256 s on 8 vCPUs (AMD EPYC).", "r²SCAN force constants by finite differences, in our DFT code (180 atoms): 336 s on 8 vCPUs (AMD EPYC).", "r²SCAN relaxation and single point, in our DFT code (180 atoms): 12 s on one H200.", "single points in r²SCAN, HSE06, DD-PBE0, HISS, with the search for lower states, in our DFT code (180 atoms): 130 s on one H200.", "single points in HSE06, with the search for lower states, in our DFT code (180 atoms): 44 s on one H200."]}